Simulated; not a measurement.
{"formula": "Ti4Pd5", "space_group": "P6_3/mcm", "property": "electric field gradients and quadrupole couplings", "method": {"name": "r²SCAN", "program": "our DFT code", "known_error": "In our tests on 74 crystals, none a known magnet or with a U, 83 quadrupole couplings lay typically 10% from the measured ones, but small ones can be far off, and in four salts with nearly degenerate d orbitals Fe's Mössbauer splittings were mostly 1.6 to 3 times too large."}, "notes": ["The gradients are for atoms at rest. Vzz is the tensor's principal value of largest size. A coupling is the size of eQVzz/h, for the isotope's tabulated quadrupole moment Q (Stone, IAEA, INDC(NDS)-0833, 2021). A site's number counts its element's sites in the structure's order.", "The remaining notes are on the crystal's structure and ground state.", "r²SCAN can give a metal moments that are too large, or that the real one lacks, and can choose the wrong order."], "caution": "Some of these results are doubtful; see the notes after them.", "values": {"sites": {"Ti1": {"Vzz_1e21_V_per_m2": -0.57, "asymmetry": 0.09, "Vzz_axis": "along c (towards a neighbouring Ti)", "isotope": "49Ti", "quadrupole_coupling_size_MHz": 3.41, "highest_NQR_line_MHz": 0.73}, "Ti2": {"Vzz_1e21_V_per_m2": 2.92, "asymmetry": 0.25, "Vzz_axis": "along c (towards a neighbouring Pd)", "isotope": "49Ti", "quadrupole_coupling_size_MHz": 17.4, "highest_NQR_line_MHz": 3.71}, "Pd1": {"Vzz_1e21_V_per_m2": -7.42, "asymmetry": 0.03, "isotope": "105Pd", "quadrupole_coupling_size_MHz": 118, "highest_NQR_line_MHz": 35.5}, "Pd2": {"Vzz_1e21_V_per_m2": -3.64, "asymmetry": 0.77, "isotope": "105Pd", "quadrupole_coupling_size_MHz": 58.1, "highest_NQR_line_MHz": 16.0}}}, "structure": {"cell": {"a": 7.716, "c": 5.425}, "sites": [["Ti", "2b", 0, 0, 0], ["Ti", "6g", 0.344, 0, 0.25], ["Pd", "4d", "1/3", "2/3", 0], ["Pd", "6g", 0.6766, 0, 0.25]], "relaxed_in": "r²SCAN", "starting_structure": "a calculated one from the Alexandria database"}, "ground_state": {"method": "r²SCAN", "program": "our DFT code", "energy_above_hull_meV_per_atom": 68, "magnetic_order": "antiferromagnetic"}, "notes_on_the_results": {"notes": ["At Ti1, a coarser mesh of k-points changes the gradient by 5%.", "The gradient at Pd1 and Pd2 is what is left of large parts that cancel. In our repeats of gradients over 0.3 × 10²¹ V/m² that passed our other checks, our DFT code's and VASP's sizes differed by over a quarter at 3 of 36 sites of Pd and 12 of 55 of Pt.", "At Pd1 and Pd2, a coarser mesh of k-points may change the gradient by up to a quarter, or by 0.04 × 10²¹ V/m² where it is small.", "The gradients are those of the magnetic state, whose order, uneven filling of the orbitals or slight distortion can give a site a gradient or an asymmetry that the structure's symmetry forbids. Where it makes a site's atoms differ, the largest is given. Vzz runs from +2.80 to +2.92 at Ti2. An NQR line leaves out the hyperfine field of that order, which would split it."]}, "run_times": {"this_property": ["Our DFT code, r²SCAN single point with electric field gradients, 2 runs (36 atoms, spin-polarised): 2.1 min (180 k-points) and 2.2 min (96 k-points) on 16 vCPUs (Intel Xeon)."]}}